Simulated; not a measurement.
{"formula": "La3Al4Ge2", "space_group": "C2/m", "property": "plasma frequency and Fermi velocity", "method": {"name": "r²SCAN", "program": "The DFT code and BoltzTraP2 26.3.1", "known_error": "In our tests on 28 metals, its plasma frequencies missed the measured ones by 13% in the median and were mostly too high, most of all in the magnets Fe and FeSn, at 1.7 and 2.6 times the measured."}, "notes": ["BoltzTraP2 interpolated the bands from 760 irreducible k-points. The sums over the Fermi surface are at 300 K, without spin–orbit coupling. The plasma frequency is Drude's, unscreened. All electrons are taken to have one mean free path λ, which isn't calculated. Correlations that make electrons heavier are left out."], "structure": {"cell": {"a": 11.689, "b": 4.332, "c": 8.749, "beta": 99.17}, "sites": [["La", "2a", 0, 0, 0], ["La", "4i", 0.3326, 0, 0.3348], ["Al", "4i", 0.0501, 0, 0.3829], ["Al", "4i", 0.274, 0, 0.94], ["Ge", "4i", 0.3868, 0, 0.7205]], "relaxed_in": "r²SCAN", "starting_structure": "a calculated one from the Alexandria database"}, "values": {"plasma_frequency_eV": 3.18, "rms_fermi_velocity_1e5_m_per_s": 5.38, "resistivity_times_mean_free_path_1e-16_ohm_m2": 27.2, "lowest_plasma_frequency_eV": 2.56, "highest_plasma_frequency_eV": 3.46, "resistivity_times_mean_free_path_along_best_axis_1e-16_ohm_m2": 23.0, "resistivity_times_mean_free_path_along_worst_axis_1e-16_ohm_m2": 39.6}, "ground_state": {"method": "r²SCAN", "program": "dft", "energy_above_hull_meV_per_atom": 7, "magnetic_order": "none"}, "notes_on_the_results": {"notes": ["The plasma frequency is 3.46 eV along b, 3.45 at 16° from [10−1] and 2.56 along [101], with a root mean square of 3.18. On their own k-mesh, these sums have 0.33 states per eV and atom at the Fermi level.", "The resistivity times λ is 23.0 × 10⁻¹⁶ Ω m² along b, 24.0 at 15° from [10−1] and 39.6 along [101], with a harmonic mean of 27.2."]}, "run_times": {"this_property": ["r²SCAN single point with band energies, 5 runs (9 atoms, 200 k-points): from 11 s (bands at 112 k-points) to 31 s (bands at 760 k-points) on 16 vCPUs, summing to 91 s.", "BoltzTraP2, band interpolation and Boltzmann transport, 3 runs (9 atoms, 4 bands): from 3 s (112 irreducible k-points) to 5 s (760 irreducible k-points) on 4 vCPUs (AMD EPYC), summing to 11 s.", "Together these used 25 vCPU-minutes."]}}